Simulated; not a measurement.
{"formula": "V2Au3", "space_group": "P4/nmm", "property": "Bader charges", "method": {"name": "r²SCAN, with Bader's analysis of the density", "program": "our DFT code", "known_error": "In our tests on over 100 crystals, our DFT code's and VASP's mean charges of an element differed by 0.01 e in the median, and by about 0.3 e at most, in perchlorates, where our DFT code's match a calculation with all the electrons."}, "notes": ["Sites are numbered by element in the order of the structure's list, and are given only where an element's atoms differ by 0.05 e or more.", "A Bader charge is not an oxidation state: in a salt it's usually smaller, and in an alloy it also counts how the atoms share the space.", "Our own script averages the atoms' charges, and gives any maximum of the density on a bond between two like atoms of a non-metal or metalloid to those atoms.", "Electrons between the atoms, as in an electride, count as an atom's unless the density has a maximum there.", "The values leave out spin–orbit coupling.", "The remaining notes are on the crystal's structure and ground state.", "r²SCAN can give a metal moments that are too large, or that the real one lacks, and can choose the wrong order.", "r²SCAN's large moments on V made several metals' volumes over 5% too large in our tests."], "values": {"mean_charges_e": {"V": 1.1, "Au": -0.73}, "charges_of_unlike_sites_e": {"V1": 0.93, "V2": 1.28, "Au1": -0.66, "Au2": -0.65, "Au3": -0.9}, "mean_basin_volumes_Å3": {"V": 11.2, "Au": 19.9}}, "structure": {"origin_choice": 2, "cell": {"a": 3.374, "c": 14.441}, "sites": [["V", "2c", 0.25, 0.25, 0.0531], ["V", "2c", 0.25, 0.25, 0.6501], ["Au", "2c", 0.25, 0.25, 0.2534], ["Au", "2c", 0.25, 0.25, 0.4468], ["Au", "2c", 0.25, 0.25, 0.856]], "relaxed_in": "r²SCAN", "starting_structure": "a calculated one from the Open Quantum Materials Database"}, "ground_state": {"method": "r²SCAN", "program": "our DFT code", "energy_above_hull_meV_per_atom": 33, "magnetic_order": "antiferromagnetic"}, "run_times": {"this_property": ["Our DFT code, r²SCAN single point with Bader charges (10 atoms, 576 k-points, spin-polarised): 2.2 min on 16 vCPUs (Intel Xeon)."]}}